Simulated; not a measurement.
{"series": "on bare W(110): M(NMe₂)₄ dissociates at its bond to NMe₂", "what_changes": "the central atom M", "about": "These values are gathered from the members' own records, and the series may have further members that aren't given here. A pair of members is compared in the methods that have both. The methods disagree on it if two put it in opposite orders, each by more than any stated margin, and it's otherwise too close to tell if one is within that margin. Signs are counted likewise. A percentage is null where the mean size is within the margin. Agreement between methods doesn't show that they're right.", "quantities": [{"quantity": "the barrier from the lowest earlier minimum on the surface to the saddle, in eV", "methods_and_checks": ["Plane-wave PAW DFT on slabs in the DFT code, with no zero-point terms. A learned potential proposed the structures, r²SCAN+rVV10 converged them, and any other method is a single point on those. This sort of step missed our check against measurements. Against 10 barriers from the gas to the dissociation of H₂, CH₄ and NH₃ on elemental metals, derived from experiments, r²SCAN+rVV10 was off by 0.34 eV on average (55% of their mean size), and too low in 9. Of 24 differences over 0.3 eV between those cases, r²SCAN+rVV10 had the right sign in 24, and was off by 0.26 eV (35%) on average. Most of the references are for a rigid face, where ours relaxes. That of H₂ on Ru is on the way in from the gas, where ours is a later saddle. No precursor was checked. RPBE has no dispersion term, so can put a state that dispersion binds, as it does a large adsorbed molecule, far too high. The methods' agreement is therefore also counted without it."], "members": [{"member": "Hf", "r²SCAN+rVV10": 0.44, "rev-vdW-DF2": 0.43, "RPBE": 0.44}, {"member": "Ti", "r²SCAN+rVV10": 0.54, "rev-vdW-DF2": 0.53, "RPBE": 0.52}], "agreement": {"margin": 0.03, "all methods but RPBE": {"on_each_member's_sign": {"agree": 2, "disagree": 0}, "on_each_pair's_order": {"agree": 1, "disagree": 0}}, "all methods": {"on_each_member's_sign": {"agree": 2, "disagree": 0}, "on_each_pair's_order": {"agree": 1, "disagree": 0}}, "rev-vdW-DF2 against r²SCAN+rVV10": {"on_each_member's_sign": {"agree": 2, "disagree": 0}, "on_each_pair's_order": {"agree": 1, "disagree": 0}, "mean_difference": -0.01, "mean_absolute_difference_as_percent_of_the_mean_size": 2.0, "mean_absolute_difference_in_changes_between_members_as_percent_of_their_mean_size": 0.0}, "RPBE against r²SCAN+rVV10": {"on_each_member's_sign": {"agree": 2, "disagree": 0}, "on_each_pair's_order": {"agree": 1, "disagree": 0}, "mean_difference": -0.01, "mean_absolute_difference_as_percent_of_the_mean_size": 2.0, "mean_absolute_difference_in_changes_between_members_as_percent_of_their_mean_size": 20.0}}}, {"quantity": "the largest rise on the whole way from the reactants to the products, any desorption included, in eV", "methods_and_checks": ["Plane-wave PAW DFT on slabs in the DFT code, with no zero-point terms. A learned potential proposed the structures, r²SCAN+rVV10 converged them, and any other method is a single point on those. This sort of step missed our check against measurements. Against 10 barriers from the gas to the dissociation of H₂, CH₄ and NH₃ on elemental metals, derived from experiments, r²SCAN+rVV10 was off by 0.34 eV on average (55% of their mean size), and too low in 9. Of 24 differences over 0.3 eV between those cases, r²SCAN+rVV10 had the right sign in 24, and was off by 0.26 eV (35%) on average. Most of the references are for a rigid face, where ours relaxes. That of H₂ on Ru is on the way in from the gas, where ours is a later saddle. No precursor was checked. RPBE has no dispersion term, so can put a state that dispersion binds, as it does a large adsorbed molecule, far too high. The methods' agreement is therefore also counted without it."], "members": [{"member": "Hf", "r²SCAN+rVV10": 0.44, "rev-vdW-DF2": 0.43, "RPBE": 0.44}, {"member": "Ti", "r²SCAN+rVV10": 0.54, "rev-vdW-DF2": 0.53, "RPBE": 0.52}], "agreement": {"margin": 0.03, "all methods but RPBE": {"on_each_member's_sign": {"agree": 2, "disagree": 0}, "on_each_pair's_order": {"agree": 1, "disagree": 0}}, "all methods": {"on_each_member's_sign": {"agree": 2, "disagree": 0}, "on_each_pair's_order": {"agree": 1, "disagree": 0}}, "rev-vdW-DF2 against r²SCAN+rVV10": {"on_each_member's_sign": {"agree": 2, "disagree": 0}, "on_each_pair's_order": {"agree": 1, "disagree": 0}, "mean_difference": -0.01, "mean_absolute_difference_as_percent_of_the_mean_size": 2.0, "mean_absolute_difference_in_changes_between_members_as_percent_of_their_mean_size": 0.0}, "RPBE against r²SCAN+rVV10": {"on_each_member's_sign": {"agree": 2, "disagree": 0}, "on_each_pair's_order": {"agree": 1, "disagree": 0}, "mean_difference": -0.01, "mean_absolute_difference_as_percent_of_the_mean_size": 2.0, "mean_absolute_difference_in_changes_between_members_as_percent_of_their_mean_size": 20.0}}}, {"quantity": "the saddle's energy from the gas, in eV", "methods_and_checks": ["Plane-wave PAW DFT on slabs in the DFT code, with no zero-point terms. A learned potential proposed the structures, r²SCAN+rVV10 converged them, and any other method is a single point on those. This sort of step missed our check against measurements. Against 10 barriers from the gas to the dissociation of H₂, CH₄ and NH₃ on elemental metals, derived from experiments, r²SCAN+rVV10 was off by 0.34 eV on average (55% of their mean size), and too low in 9. Of 24 differences over 0.3 eV between those cases, r²SCAN+rVV10 had the right sign in 24, and was off by 0.26 eV (35%) on average. Most of the references are for a rigid face, where ours relaxes. That of H₂ on Ru is on the way in from the gas, where ours is a later saddle. No precursor was checked. RPBE has no dispersion term, so can put a state that dispersion binds, as it does a large adsorbed molecule, far too high. The methods' agreement is therefore also counted without it."], "members": [{"member": "Hf", "r²SCAN+rVV10": -3.57, "rev-vdW-DF2": -2.99, "RPBE": 0.24}, {"member": "Ti", "note": "On a finer k-mesh, r²SCAN+rVV10 gives -3.25 eV.", "r²SCAN+rVV10": -3.3, "rev-vdW-DF2": -2.76, "RPBE": 0.42}], "agreement": {"margin": 0.03, "all methods but RPBE": {"on_each_member's_sign": {"agree": 2, "disagree": 0}, "on_each_pair's_order": {"agree": 1, "disagree": 0}}, "all methods": {"on_each_member's_sign": {"agree": 0, "disagree": 2}, "on_each_pair's_order": {"agree": 1, "disagree": 0}}, "rev-vdW-DF2 against r²SCAN+rVV10": {"on_each_member's_sign": {"agree": 2, "disagree": 0}, "on_each_pair's_order": {"agree": 1, "disagree": 0}, "mean_difference": 0.56, "mean_absolute_difference_as_percent_of_the_mean_size": 16.3, "mean_absolute_difference_in_changes_between_members_as_percent_of_their_mean_size": 14.8}, "RPBE against r²SCAN+rVV10": {"on_each_member's_sign": {"agree": 0, "disagree": 2}, "on_each_pair's_order": {"agree": 1, "disagree": 0}, "mean_difference": 3.76, "mean_absolute_difference_as_percent_of_the_mean_size": 109.6, "mean_absolute_difference_in_changes_between_members_as_percent_of_their_mean_size": 33.3}}}, {"quantity": "the adsorption energy, in eV", "methods_and_checks": ["Plane-wave PAW DFT on slabs in the DFT code, with no zero-point terms. A learned potential proposed the structures, r²SCAN+rVV10 converged them, and any other method is a single point on those. This sort of step missed our check against measurements. Against 10 barriers from the gas to the dissociation of H₂, CH₄ and NH₃ on elemental metals, derived from experiments, r²SCAN+rVV10 was off by 0.34 eV on average (55% of their mean size), and too low in 9. Of 24 differences over 0.3 eV between those cases, r²SCAN+rVV10 had the right sign in 24, and was off by 0.26 eV (35%) on average. Most of the references are for a rigid face, where ours relaxes. That of H₂ on Ru is on the way in from the gas, where ours is a later saddle. No precursor was checked. RPBE has no dispersion term, so can put a state that dispersion binds, as it does a large adsorbed molecule, far too high. The methods' agreement is therefore also counted without it."], "members": [{"member": "Hf", "r²SCAN+rVV10": -4.02, "rev-vdW-DF2": -3.41, "RPBE": -0.2}, {"member": "Ti", "note": "On a finer k-mesh, r²SCAN+rVV10 gives -3.81 eV.", "r²SCAN+rVV10": -3.84, "rev-vdW-DF2": -3.28, "RPBE": -0.1}], "agreement": {"margin": 0.03, "all methods but RPBE": {"on_each_member's_sign": {"agree": 2, "disagree": 0}, "on_each_pair's_order": {"agree": 1, "disagree": 0}}, "all methods": {"on_each_member's_sign": {"agree": 2, "disagree": 0}, "on_each_pair's_order": {"agree": 1, "disagree": 0}}, "rev-vdW-DF2 against r²SCAN+rVV10": {"on_each_member's_sign": {"agree": 2, "disagree": 0}, "on_each_pair's_order": {"agree": 1, "disagree": 0}, "mean_difference": 0.585, "mean_absolute_difference_as_percent_of_the_mean_size": 14.9, "mean_absolute_difference_in_changes_between_members_as_percent_of_their_mean_size": 27.8}, "RPBE against r²SCAN+rVV10": {"on_each_member's_sign": {"agree": 2, "disagree": 0}, "on_each_pair's_order": {"agree": 1, "disagree": 0}, "mean_difference": 3.78, "mean_absolute_difference_as_percent_of_the_mean_size": 96.2, "mean_absolute_difference_in_changes_between_members_as_percent_of_their_mean_size": 44.4}}}, {"quantity": "the reaction energy, in eV", "methods_and_checks": ["Plane-wave PAW DFT on slabs in the DFT code, with no zero-point terms. A learned potential proposed the structures, r²SCAN+rVV10 converged them, and any other method is a single point on those. This sort of step missed our check against measurements. Against 10 barriers from the gas to the dissociation of H₂, CH₄ and NH₃ on elemental metals, derived from experiments, r²SCAN+rVV10 was off by 0.34 eV on average (55% of their mean size), and too low in 9. Of 24 differences over 0.3 eV between those cases, r²SCAN+rVV10 had the right sign in 24, and was off by 0.26 eV (35%) on average. Most of the references are for a rigid face, where ours relaxes. That of H₂ on Ru is on the way in from the gas, where ours is a later saddle. No precursor was checked. RPBE has no dispersion term, so can put a state that dispersion binds, as it does a large adsorbed molecule, far too high. The methods' agreement is therefore also counted without it."], "members": [{"member": "Hf", "r²SCAN+rVV10": -4.24, "rev-vdW-DF2": -3.64, "RPBE": -0.4}, {"member": "Ti", "note": "On a finer k-mesh, r²SCAN+rVV10 gives -4.25 eV.", "r²SCAN+rVV10": -4.3, "rev-vdW-DF2": -3.79, "RPBE": -0.8}], "agreement": {"margin": 0.03, "all methods but RPBE": {"on_each_member's_sign": {"agree": 2, "disagree": 0}, "on_each_pair's_order": {"agree": 1, "disagree": 0}}, "all methods": {"on_each_member's_sign": {"agree": 2, "disagree": 0}, "on_each_pair's_order": {"agree": 1, "disagree": 0}}, "rev-vdW-DF2 against r²SCAN+rVV10": {"on_each_member's_sign": {"agree": 2, "disagree": 0}, "on_each_pair's_order": {"agree": 1, "disagree": 0}, "mean_difference": 0.555, "mean_absolute_difference_as_percent_of_the_mean_size": 13.0, "mean_absolute_difference_in_changes_between_members_as_percent_of_their_mean_size": 150.0}, "RPBE against r²SCAN+rVV10": {"on_each_member's_sign": {"agree": 2, "disagree": 0}, "on_each_pair's_order": {"agree": 1, "disagree": 0}, "mean_difference": 3.67, "mean_absolute_difference_as_percent_of_the_mean_size": 85.9, "mean_absolute_difference_in_changes_between_members_as_percent_of_their_mean_size": 566.7}}}]}